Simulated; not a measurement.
{"formula": "SrZrO3", "space_group": "Pnma", "property": "an insulator's gap by self-consistent GW, the same whatever the starting functional", "method": {"name": "QSGW, starting from the crystal as relaxed in r²SCAN", "program": "VASP 6.6.1; our DFT code", "as_run": ["QSGW, by VASP on top of our DFT code's G₀W₀, on the structure that r²SCAN relaxed in our DFT code, without spin–orbit coupling or phonons. Starting from HSE06, the levels and orbitals are iterated in both G and the screening."], "by_quantity": ["band gap, least direct gap: QSGW"], "in_general": "Quasiparticle self-consistent GW iterates the levels and orbitals until they reproduce themselves, so it doesn't depend on the starting functional. Its screening lacks the attraction between electrons and holes and is too weak, so its gaps were 0.55 eV wider than measured ones on average over 154 crystals (Großmann and colleagues, 2025). Spin–orbit coupling and phonons, which both narrow gaps, are left out. Our DFT code calculates the first step and VASP the further cycles. Our own scripts extrapolate the first step in plane waves and k-points, add the cycles' change, corrected for their coarse mesh, and interpolate onto denser bands."}, "notes": ["QSGW, by VASP on top of our DFT code's G₀W₀, on the structure that r²SCAN relaxed in our DFT code, without spin–orbit coupling or phonons. Starting from HSE06, the levels and orbitals are iterated in both G and the screening."], "values": {"band_gap_by_QSGW_in_eV": 7.14, "least_direct_gap_by_QSGW_in_eV": 7.19}, "structure": {"cell": {"a": 5.839, "b": 8.209, "c": 5.794}, "sites": [["Sr", "4c", 0.0303, 0.25, 0.4933], ["Zr", "4a", 0, 0, 0], ["O", "4c", 0.4814, 0.25, 0.5744], ["O", "8d", 0.2147, 0.5393, 0.7145]], "relaxed_in": "r²SCAN", "starting_structure": "a measured one from the Crystallography Open Database"}, "notes_on_the_results": {"notes": ["Band gap by QSGW: 7.14 eV, indirect, from the zone-boundary point k = (0.5, 0, 0.5) to Γ. The least direct gap is 7.19 eV, at Γ. Other k-points, in another valley or along a flat band, lie so near an edge in energy that whether the gap is direct is too close to tell. Taken at face value, the valence band is 0.03 eV lower at a point near k = (0, 0.08, 0.12) than at the zone-boundary point k = (0.5, 0, 0.5). Here k is in the reciprocal axes of the conventional cell.", "Between the two edge states HSE06 gives a gap of 5.31 eV, one step of GW from it gives 6.31 and QSGW gives 7.14."], "on_the_method": {"caveats": ["The numerical error is about ±0.12 eV, its largest part from the first step's extrapolations."], "uncertainty_of_the_calculation": {"band gap": "0.12 eV"}}}, "run_times": {"this_calculation": ["Our DFT code, G₀W₀@HSE06 quasiparticle energies with their ground state (20 atoms, 8 k-points, 711 bands, 100 eV screening cutoff): 66 s on 4 vCPUs (AMD EPYC).", "Our DFT code, G₀W₀@HSE06 quasiparticle energies with their ground state (20 atoms, 3×3×3 k-mesh, 711 bands, 100 eV screening cutoff): 48 s on 16 vCPUs (AMD EPYC).", "Our DFT code, G₀W₀@r²SCAN quasiparticle energies with their ground state, 3 runs (20 atoms, 2 k-points): from 10 s (711 bands, 100 eV screening cutoff) to 35 s (1,417 bands, 165 eV screening cutoff) on 4 vCPUs (AMD EPYC), summing to 64 s.", "Our DFT code, G₀W₀@r²SCAN quasiparticle energies with their ground state (20 atoms, 2 k-points, 2,724 bands, 260 eV screening cutoff): 66 s on 16 vCPUs (AMD EPYC).", "Our DFT code, r²SCAN single point with band energies (20 atoms, 36 k-points, bands at 8 k-points): 7 s on 4 vCPUs (AMD EPYC 9R45)."]}}